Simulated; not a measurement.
{"formula": "CsCoMnCl6", "space_group": "C2", "property": "orbital make-up of the electronic states", "method": {"name": "r²SCAN+U+rVV10 (U = 2.3 eV on Co and 1.7 eV on Mn), with Löwdin's projections of the states", "program": "our DFT code", "known_error": "In our tests on eleven compounds of Cr to Ni, VASP's U, which acts on other orbitals than our DFT code's, gave the d states 1 to 9 points more of the valence edge, in one made the lowest empty state another band's, and moved the d states' centre up by up to 0.4 eV and the anion's p down by up to 0.6 in the five where those were compared, while another choice of orbitals often changes a share by 10 to 60% of itself."}, "notes": ["Our DFT code projects the states on free atoms' orbitals, made orthogonal by Löwdin's method, and our own script averages over energy, so counts and shares are approximate.", "A shell's centre is the mean energy of the middle 80% of its filled states, over all its element's atoms, and its marks are the means around their 10% and 90% points. Its count includes its share of the bonds, so a formally empty shell has one too.", "Energies are from the valence-band top, and states are counted down to −12 eV, or −17 for Cs 5p and Cl 3p. A shell may have gaps between its marks, so its centre is a mean and needn't be a level. Weight in a distant band can pull a mark far out, and the centre too.", "The U lowers the filled states of the shell that it acts on and raises the empty ones, so these figures depend on its size.", "The shares of the highest filled and the lowest empty state are means over any states that are degenerate with them. Those within 0.3 eV can differ, since a flatter band nearby can outweigh that state.", "The rest of the states lies in shells that aren't named, such as most elements' outer s, or in no orbital, as between the atoms. Most metals' empty p shells aren't projected on, so their neighbours' counts and shares take in part of that weight.", "The empty d shell of Cs isn't projected on, so the other atoms' shares take in part of that weight.", "These states are calculated without spin–orbit coupling, which would split Cs 5p.", "The remaining notes are on the crystal's structure and ground state.", "In our tests on five chlorides and bromides, the gap in r²SCAN with a U was up to 1.5 eV too narrow.", "r²SCAN+U+rVV10 can choose the wrong magnetic order, or give one to a crystal that really has none."], "caution": "The crystal's structure or ground state is in some doubt; see the notes after the results.", "structure": {"cell": {"a": 6.145, "b": 11.09, "c": 7.783, "beta": 92.09}, "sites": [["Cs", "2a", 0, 0, 0], ["Co", "2b", 0, 0.3426, 0.5], ["Mn", "2b", 0, 0.6662, 0.5], ["Cl", "4c", 0.1354, 0.4976, 0.3214], ["Cl", "4c", 0.308, 0.6807, 0.672], ["Cl", "4c", 0.1843, 0.808, 0.3142]], "relaxed_in": "r²SCAN+U+rVV10 (U = 2.3 eV on Co and 1.7 eV on Mn)", "starting_structure": "a calculated one from the Alexandria database"}, "values": {"filled_shells": {"Cs 5p": {"electrons_per_atom": 6.0, "centre_eV": -6.68, "lower_mark_eV": -6.7, "upper_mark_eV": -6.3}, "Co 3d": {"electrons_per_atom": 7.2, "centre_eV": -3.02, "lower_mark_eV": -4.9, "upper_mark_eV": -0.6}, "Mn 3d": {"electrons_per_atom": 5.0, "centre_eV": -3.73, "lower_mark_eV": -4.8, "upper_mark_eV": -1.4}, "Cl 3p": {"electrons_per_atom": 5.6, "centre_eV": -2.15, "lower_mark_eV": -4.1, "upper_mark_eV": -0.7}}, "shares_within_0.3_eV_of_the_valence_band_top_percent": {"Cl 3p": 73, "Mn 3d": 23, "Co 3d": 1, "the rest": 2}, "shares_within_0.3_eV_of_the_conduction_band_bottom_percent": {"Cl 3p": 59, "Mn 3d": 37, "Co 3d": 1, "the rest": 3}, "shares_of_the_highest_filled_state_percent": {"Cl 3p": 74, "Mn 3d": 22, "Co 3d": 2, "the rest": 1}, "shares_of_the_lowest_empty_state_percent": {"Cl 3p": 58, "Mn 3d": 38, "Co 3d": 1, "the rest": 3}}, "ground_state": {"method": "r²SCAN+U+rVV10", "program": "our DFT code", "energy_above_hull_meV_per_atom": 63, "magnetic_order": "antiferromagnetic", "kind_of_order_is_decided_in_this_method": false}, "notes_on_the_results": {"notes": ["The highest energy at which Cs 5p holds most of the states is −6.60 eV, and the next band begins 1.60 eV above that.", "The remaining notes are on the crystal's structure and ground state.", "The crystal's relaxation moved far from the starting structure.", "The magnetic order is undecided, since the lowest states are too close to rank with confidence.", "The gap depends on the order: in r²SCAN+U+rVV10 and on the same k-points, another state, with a net moment of 1.0 μB per formula unit, has a gap that is 0.05 eV narrower.", "The electrons with a U may settle in several states, and this is the lowest that a search found in this cell."]}, "run_times": {"this_property": ["Our DFT code, r²SCAN+U+rVV10 single point with density of states (18 atoms, 80 k-points, 360-point k-mesh for the density of states, spin-polarised): 8.8 min on 16 vCPUs (Intel Xeon)."]}}